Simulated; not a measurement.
{"film": "hydrogenated amorphous silicon nitride (SiN:H) with 20% H", "guest": "Re", "charge": "0", "method": "Plane-wave PAW DFT in our DFT code, at Γ, in fixed periodic cells with one added atom of the guest. Many starts were proposed by a learned potential, and r²SCAN found every structure here, with a cutoff of 330 eV, coarse grids and a held total spin. Energies are single points at those structures, with a free spin and the program's search for lower electronic states, in r²SCAN, r²SCAN+rVV10 and PBEsol at 570 eV, and in HSE06 and DD-PBE0 at 510 eV. (The cutoffs are smooth, and the program's warnings quote their upper ends, 10% higher.) Another method may prefer another site, spin or path than r²SCAN's. DD-PBE0 is PBE0 with 1/ε∞ of exact exchange, here 0.28. A full shell with a wide gap was tested for a magnetic state only in r²SCAN. There is no spin–orbit coupling, and no thermal or zero-point term. A cell's highest filled and lowest empty Kohn–Sham levels are given where they lie at the guest, shifted for its images, which can put them outside the gap.", "cells": "The film is modelled by 5 periodic cells, with no surface, which were chosen from 12 for a low energy and a wide gap. Each was built from chosen groups, with no dangling bond, by Wooten, Winer and Weaire's bond switching on our own rough springs, at a chosen 2.5 g/cm³, so its chemistry is assumed, and a deposited film has more defects. The learned potential PET-MAD-S 1.6 then relaxed each, with or without a brief anneal, and kept whichever of 40 or more local disturbances lowered it, and r²SCAN+rVV10 relaxed it to zero stress. This record uses 4 of them. Once relaxed, the fourth has one twofold N.", "check_against_measurements": "This film and charge haven't been checked. In the method's main check, which it missed, singly charged ions' barriers in SiO₂ and As₂Se₃ were about a quarter too low. Six looser comparisons were from 56% too low to 31% too high, and four disputed or doubtful measurements were missed by factors of 2 to 9.", "known_errors": "Cells' barriers scatter by a median 21% of their mean. A missed chain leaves a barrier too high, and a missed site too low. Searched twice as hard from another seed, 11 barriers under 2.8 eV moved by a mean of 7% (37% at worst). Higher ones are usually too high: 11 moved by a mean of 12% (39% at worst), mostly downwards. The RPA, at r²SCAN's structures, differed from 113 full shells' barriers by a mean of 4%, and VASP's r²SCAN from 14 barriers by 1%. In cells four times as large, 9 barriers at charge +1 moved by a mean of 1.4%, and 3 other saddles weren't found again. Real films have rarer and deeper traps, and other defects, than a few small cells do.", "film_alone": {"atoms_in_a_cell": {"Si": 44, "N": 62, "H": 26}, "density_g_per_cm3": 2.55, "r²SCAN_permittivity_at_Γ_as_a_median_of_three_cells": {"static": 6.71, "optical": 3.53}, "gap_at_Γ_eV": {"r²SCAN": 4.3, "r²SCAN+rVV10": 4.19, "PBEsol": 3.71, "HSE06": 5.17, "DD-PBE0": 6.19}, "flaws_summed_over_these_cells": {"N with 4 bonds": 1, "N with 2 bonds": 1}}, "definitions": "A cell's barrier is the highest top on the lowest chain of hops found that takes the guest from its lowest site to a site at least 10 Å away, and counts from the lowest site. The search, in r²SCAN, pulled the guest from the low sites in many directions, ran elastic bands between some of them, converged the saddles that mattered, and relaxed to both sides of each. The other methods were run only at the first site and r²SCAN's one or two highest tops, so they can miss their own highest. It's that atom's own barrier, with no field and no other defect. The charge is the whole cell's, and the barrier has no correction for its images. The film's strain energy is that of its atoms as they stand, with the guest taken away, over the untouched film. Its lasting change compares the last site with the first, each emptied and relaxed. Two of the film's atoms count as bonded up to 0.33 Å over their covalent radii's sum, unless both are Si, Ge, B or P and they share two or more N, O or C neighbours. A bond is listed as broken or made only if their distance also changes by over 0.5 Å, and a metal's contacts with metals, Si or Ge aren't listed.", "this_charge's_mean_energy_over_the_stablest_at_mid-gap_eV": {"r²SCAN": 0.0, "HSE06": 0.0}, "methods_spread_percent_of_r²SCAN's": 4, "methods_agree_on_the_cells'_order": true, "by_cell": {"cell 1": {"search": "9 paths that a learned potential proposed, 460 pulls (189 of them drawing together atoms of the film that had lost a bond) and 35 bands met 274 sites and 47 converged saddles, in 25,477 force calls, of which the last 7,361 gained little or nothing.", "r²SCAN": {"lowest_site": {"film's_bonds_changed": {"broken": {"Si–H": 2, "Si–N": 1}}, "neighbours_Å": "H 1.66, H 1.68, H 1.93, N 2.07, Si 2.20", "guest's_Bader_charge_e": -0.12, "cell's_moment_μB": 1.0, "guest's_Hirshfeld_moment_μB": 0.59, "highest_filled_level": {"over_the_film's_valence_edge_eV": 1.0, "share_on_the_guest": 0.39}, "lowest_empty_level": {"over_the_film's_valence_edge_eV": 2.27, "share_on_the_guest": 0.36}, "film's_strain_energy_eV": 7.05, "atoms_within_3.6_Å_of_the_guest_xyz": "H -0.19 -1.12 1.22; H 0.77 1.49 0.08; H -0.17 0.88 -1.71; N -1.69 -0.90 -0.78; Si -1.32 1.29 1.19; Si 1.30 -0.10 2.01; Si -1.62 0.35 -1.94; N 2.32 0.31 -2.12; H 2.05 1.28 -2.08; H 2.69 1.46 1.01; H -1.14 -2.91 -1.28; N 2.57 1.10 1.95; N -2.14 2.61 0.49; N -2.00 1.06 2.70"}, "highest_top": {"distance_from_the_lowest_site_Å": 3.3, "film's_bonds_changed_since_then": {"broken": {"N–H": 1}, "made": {"Si–H": 2, "Si–N": 1}}, "neighbours_Å": "H 1.65, N 2.07, N 2.34, N 2.37, N 2.46", "guest's_Bader_charge_e": 0.9, "cell's_moment_μB": 1.0, "guest's_Hirshfeld_moment_μB": 0.81, "highest_filled_level": {"over_the_film's_valence_edge_eV": 2.19, "share_on_the_guest": 0.56}, "lowest_empty_level": {"over_the_film's_valence_edge_eV": 3.48, "share_on_the_guest": 0.54}, "film's_strain_energy_eV": 5.94, "atoms_within_3.6_Å_of_the_guest_xyz": "H 0.68 1.44 0.41; N -0.99 -1.47 1.07; N 1.61 -1.15 1.25; N -0.06 0.09 -2.37; N -1.37 1.81 -0.96; H 1.50 -0.62 2.11; Si 0.40 -2.45 1.15; N 2.59 0.24 -1.16; Si -0.35 1.81 -2.37; Si 1.61 -0.42 -2.55; Si 3.04 -0.38 0.49; Si -1.45 -0.96 -2.58; Si -1.28 2.93 0.37; N -1.50 2.21 1.92; N 0.98 -3.15 -0.33; N -1.56 -2.45 -1.64; Si -2.62 -1.79 1.44; H 1.75 3.04 0.43; Si -3.00 1.31 -1.36"}, "hops": [{"top_eV": 2.72, "neighbours_at_the_top_Å": "H 1.68, H 2.13, N 2.22, N 2.26, Si 2.28, Si 2.52, N 2.70", "next_site_eV": 0.82, "neighbours_there_Å": "H 1.61, N 1.91, Si 2.40, Si 2.40", "guest_moves_Å": 1.2, "film's_largest_move_Å": 1.9, "lesser_sites_passed": 2}, {"top_eV": 3.19, "neighbours_at_the_top_Å": "H 1.65, N 2.07, N 2.34, N 2.37, N 2.46", "next_site_eV": 1.48, "neighbours_there_Å": "H 1.64, N 2.13, N 2.29, N 2.31, Si 2.32, N 2.40, Si 2.56, N 2.56", "guest_moves_Å": 3.7, "film's_largest_move_Å": 2.2, "lesser_sites_passed": 5}, {"top_eV": 2.99, "neighbours_at_the_top_Å": "N 1.74, H 1.81, Si 2.27, N 2.30, Si 2.37, N 2.48", "next_site_eV": 0.5, "neighbours_there_Å": "H 1.64, N 1.91, N 1.93, Si 2.32, N 2.74", "guest_moves_Å": 1.8, "film's_largest_move_Å": 2.1, "lesser_sites_passed": 3}, {"top_eV": 3.07, "neighbours_at_the_top_Å": "H 1.68, N 1.97, N 2.19, Si 2.36, N 2.58, Si 2.59", "next_site_eV": 0.78, "neighbours_there_Å": "H 1.62, H 1.65, Si 2.38, N 2.48", "guest_moves_Å": 2.8, "film's_largest_move_Å": 2.1, "lesser_sites_passed": 5}, {"top_eV": 2.23, "neighbours_at_the_top_Å": "H 1.61, H 1.65, Si 2.40, N 2.42, N 2.81", "next_site_eV": 0.5, "neighbours_there_Å": "H 1.61, H 1.61, H 1.68, N 2.10", "guest_moves_Å": 0.5, "film's_largest_move_Å": 2.2, "lesser_sites_passed": 4}, {"top_eV": 2.6, "neighbours_at_the_top_Å": "H 1.67, N 2.04, H 2.29, Si 2.33, N 2.38, N 2.51", "next_site_eV": 2.13, "neighbours_there_Å": "H 1.69, N 2.06, N 2.22, N 2.29, N 2.29, Si 2.38", "guest_moves_Å": 2.5, "film's_largest_move_Å": 1.6, "lesser_sites_passed": 2}], "film's_bonds_changed_at_the_end": {"broken": {"N–H": 1}, "made": {"Si–H": 2, "Si–N": 1}}, "lasting_change_in_the_film_eV": 0.0}}, "cell 2": {"search": "10 paths that a learned potential proposed, 513 pulls (219 of them drawing together atoms of the film that had lost a bond) and 22 bands met 384 sites and 65 converged saddles, in 30,886 force calls, of which the last 7,718 gained little or nothing.", "r²SCAN": {"lowest_site": {"film's_bonds_changed": {"broken": {"Si–N": 1}, "made": {"Si–N": 1}}, "neighbours_Å": "H 1.69, N 2.21, N 2.22, N 2.24, N 2.31, Si 2.58", "guest's_Bader_charge_e": 0.7, "cell's_moment_μB": 1.0, "guest's_Hirshfeld_moment_μB": 0.68, "highest_filled_level": {"over_the_film's_valence_edge_eV": 1.27, "share_on_the_guest": 0.51}, "lowest_empty_level": {"over_the_film's_valence_edge_eV": 2.45, "share_on_the_guest": 0.52}, "film's_strain_energy_eV": 5.33, "atoms_within_3.6_Å_of_the_guest_xyz": "H -0.52 -0.99 1.27; N -0.61 1.59 1.40; N 1.79 1.31 -0.17; N -2.21 0.06 -0.36; N 0.06 -2.01 -1.14; Si 1.36 -0.95 1.76; Si 0.52 0.80 -2.40; H -1.27 2.14 0.84; Si 0.90 2.34 0.90; H -2.59 0.78 0.27; Si 1.70 -2.32 -0.57; Si 3.17 0.23 -0.02; Si -2.31 0.58 -2.11; N 1.59 -2.60 1.12; Si -0.29 -1.60 -2.83; Si -2.98 -1.46 0.28; N -1.02 1.57 -2.75; N 0.39 3.34 -0.39; N 2.92 0.03 1.76; N 3.05 -1.28 -0.88; N -1.91 -2.83 0.55; N -1.88 -0.95 -2.75"}, "highest_top": {"distance_from_the_lowest_site_Å": 9.9, "film's_bonds_changed_since_then": {"broken": {"Si–H": 1, "Si–N": 1}, "made": {"Si–N": 1}}, "neighbours_Å": "H 1.63, H 1.70, N 2.10, N 2.32, N 2.38", "guest's_Bader_charge_e": 1.14, "cell's_moment_μB": 1.0, "guest's_Hirshfeld_moment_μB": 1.58, "highest_filled_level": {"over_the_film's_valence_edge_eV": 1.91, "share_on_the_guest": 0.5}, "lowest_empty_level": {"over_the_film's_valence_edge_eV": 3.03, "share_on_the_guest": 0.61}, "film's_strain_energy_eV": 8.96, "atoms_within_3.6_Å_of_the_guest_xyz": "H 0.05 -0.96 -1.32; H 1.33 0.43 -0.98; N -1.48 -1.43 0.45; N -1.81 0.80 -1.21; N 1.07 -1.51 1.49; H 1.80 1.60 0.43; N 1.18 1.88 1.21; H 0.07 0.89 2.42; H -2.53 0.49 -0.55; H 0.59 1.13 -2.32; H -2.34 -1.08 0.87; H 2.61 -0.66 -0.69; Si -0.55 -2.30 1.66; N -0.84 0.67 2.81; Si 2.00 -2.48 0.31; Si -1.81 2.51 -0.82; Si -1.82 -2.46 -1.14; H 1.10 -3.01 -0.73; N -0.24 3.21 -0.76; Si 0.30 3.33 0.84; N 3.18 -1.43 -0.33; N 0.33 1.88 -2.96; N -2.56 2.33 0.83"}, "hops": [{"top_eV": 3.36, "neighbours_at_the_top_Å": "H 1.64, H 1.67, N 2.15, N 2.26, Si 2.33, N 2.33, N 2.55, Si 2.70", "next_site_eV": 2.76, "neighbours_there_Å": "H 1.62, H 1.65, H 2.20, N 2.21, N 2.24, N 2.27, Si 2.32, Si 2.51, N 2.71", "guest_moves_Å": 3.4, "film's_largest_move_Å": 4.2, "lesser_sites_passed": 3}, {"top_eV": 3.48, "top_is": "the highest point of a pull or a band, as no saddle converged", "neighbours_at_the_top_Å": "H 1.61, H 1.65, H 2.10, N 2.14, N 2.18, Si 2.42, N 2.52, Si 2.54", "next_site_eV": 1.64, "neighbours_there_Å": "H 1.64, H 1.68, N 2.40, Si 2.52, Si 2.52, N 2.57, N 2.67", "guest_moves_Å": 1.6, "film's_largest_move_Å": 2.0, "lesser_sites_passed": 1}, {"top_eV": 4.02, "top_is": "the highest point of a pull or a band, as no saddle converged", "neighbours_at_the_top_Å": "H 1.62, H 1.68, H 1.95, H 1.95, Si 2.34, N 2.67", "next_site_eV": 2.24, "neighbours_there_Å": "H 1.63, H 1.65, H 2.26, N 2.31, Si 2.33", "guest_moves_Å": 2.2, "film's_largest_move_Å": 1.6, "lesser_sites_passed": 1}, {"top_eV": 3.38, "neighbours_at_the_top_Å": "H 1.63, H 1.79, N 2.34, N 2.41, Si 2.58", "next_site_eV": 2.59, "neighbours_there_Å": "H 1.63, H 1.66, N 2.28, Si 2.33", "guest_moves_Å": 1.4, "film's_largest_move_Å": 1.4, "lesser_sites_passed": 1}, {"top_eV": 2.83, "top_is": "the highest point of a pull or a band, as no saddle converged", "neighbours_at_the_top_Å": "H 1.60, H 1.67, H 1.84, Si 2.26, N 2.38", "next_site_eV": 1.4, "neighbours_there_Å": "H 1.66, H 1.67, H 1.73, H 2.30, N 2.39, Si 2.40, N 2.49", "guest_moves_Å": 2.2, "film's_largest_move_Å": 2.9}, {"top_eV": 4.34, "top_is": "the highest point of a pull or a band, as no saddle converged", "neighbours_at_the_top_Å": "H 1.63, H 1.70, N 2.10, N 2.32, N 2.38", "next_site_eV": 3.65, "neighbours_there_Å": "H 1.65, H 1.67, N 2.13, N 2.25, N 2.31, N 2.33, N 2.54, Si 2.63", "guest_moves_Å": 3.7, "film's_largest_move_Å": 3.7, "lesser_sites_passed": 2}], "film's_bonds_changed_at_the_end": {"broken": {"Si–H": 1, "Si–N": 1}, "made": {"Si–N": 1}}, "lasting_change_in_the_film_eV": 3.6}}, "cell 3": {"search": "8 paths that a learned potential proposed, 291 pulls (95 of them drawing together atoms of the film that had lost a bond) and 17 bands met 238 sites and 42 converged saddles, in 17,205 force calls, of which the last 7,644 gained little or nothing.", "r²SCAN": {"lowest_site": {"film's_bonds_changed": {"broken": {"Si–H": 1, "Si–N": 1}}, "neighbours_Å": "H 1.62, N 2.00, N 2.26, N 2.27, Si 2.31, N 2.62", "guest's_Bader_charge_e": 0.47, "cell's_moment_μB": 1.0, "guest's_Hirshfeld_moment_μB": 0.72, "highest_filled_level": {"over_the_film's_valence_edge_eV": 1.3, "share_on_the_guest": 0.5}, "lowest_empty_level": {"over_the_film's_valence_edge_eV": 2.88, "share_on_the_guest": 0.54}, "film's_strain_energy_eV": 7.69, "atoms_within_3.6_Å_of_the_guest_xyz": "H 1.16 -0.90 -0.70; N -1.99 -0.16 -0.11; N -0.13 0.74 -2.14; N 1.96 1.14 0.10; Si 0.51 -0.76 2.12; Si -0.18 -2.06 -1.09; N -0.83 1.87 1.63; H 1.80 1.68 0.97; H -1.63 1.25 1.73; H -2.47 -1.04 -0.21; H 0.74 0.53 -2.62; Si -2.79 1.03 -1.03; Si 3.09 -0.15 0.62; N -1.75 2.48 -0.89; N 2.31 -0.83 2.02; Si -0.49 2.38 -2.10; H 1.06 -2.99 0.76; N -0.77 -1.68 -2.73; H 1.11 -2.81 -1.34; H -2.34 -1.97 1.35; Si -1.30 -0.12 -3.16; Si -1.23 3.21 0.62; N -0.41 -2.12 2.79; N 3.31 -0.84 -0.98; N 0.26 0.36 3.53; Si 2.34 2.47 -1.09"}, "highest_top": {"distance_from_the_lowest_site_Å": 3.6, "film's_bonds_changed_since_then": {"broken": {"Si–N": 1}, "made": {"Si–H": 1, "Si–N": 1}}, "neighbours_Å": "H 1.80, N 1.89, Si 2.28, N 2.41, N 2.56, Si 2.62", "guest's_Bader_charge_e": -0.02, "cell's_moment_μB": 1.0, "guest's_Hirshfeld_moment_μB": 0.83, "highest_filled_level": {"over_the_film's_valence_edge_eV": 1.76, "share_on_the_guest": 0.62}, "lowest_empty_level": {"over_the_film's_valence_edge_eV": 2.82, "share_on_the_guest": 0.44}, "film's_strain_energy_eV": 6.71, "atoms_within_3.6_Å_of_the_guest_xyz": "H -0.32 1.19 1.31; N 1.48 -0.42 -1.09; Si -1.46 0.04 -1.74; N -2.10 1.09 -0.44; H 2.14 -1.12 -0.75; Si -1.97 0.95 1.27; N -1.79 -0.70 1.70; Si -2.15 -1.48 0.09; H 0.30 -0.51 2.83; H 0.86 -2.55 1.07; H -0.38 2.89 0.80; H -0.31 -2.45 -1.91; Si 2.29 0.64 -2.20; N -2.45 -1.30 -1.69; H 2.95 0.88 1.20; H 2.28 -1.61 1.79; N 2.58 1.83 1.21; N -0.74 3.36 -0.02; Si -2.01 2.73 -0.98; N -1.61 -3.15 0.41; N -1.35 0.87 -3.18"}, "hops": [{"top_eV": 1.89, "neighbours_at_the_top_Å": "H 1.52, N 2.01, N 2.21, Si 2.36, N 2.62", "next_site_eV": 0.26, "neighbours_there_Å": "H 1.62, N 1.97, N 2.26, N 2.34, Si 2.35, N 2.59", "guest_moves_Å": 0.2, "film's_largest_move_Å": 3.0}, {"top_eV": 2.65, "top_is": "the highest point of a pull or a band, as no saddle converged", "neighbours_at_the_top_Å": "H 1.61, H 1.71, N 2.17, Si 2.32, N 2.36, N 2.37, Si 2.57", "next_site_eV": 1.55, "neighbours_there_Å": "H 1.67, N 2.14, N 2.27, N 2.33, Si 2.34, Si 2.54", "guest_moves_Å": 2.9, "film's_largest_move_Å": 1.6, "lesser_sites_passed": 3}, {"top_eV": 3.68, "neighbours_at_the_top_Å": "N 1.82, H 1.98, Si 2.35, N 2.40", "next_site_eV": 2.33, "neighbours_there_Å": "N 1.74, Si 2.33, N 2.34, Si 2.34", "guest_moves_Å": 1.5, "film's_largest_move_Å": 2.4, "lesser_sites_passed": 4}, {"top_eV": 4.21, "neighbours_at_the_top_Å": "H 1.80, N 1.89, Si 2.28, N 2.41, N 2.56, Si 2.62", "next_site_eV": 2.19, "neighbours_there_Å": "H 1.65, N 2.22, N 2.26, Si 2.30, N 2.48, Si 2.57", "guest_moves_Å": 2.1, "film's_largest_move_Å": 2.9, "lesser_sites_passed": 6}, {"top_eV": 3.46, "neighbours_at_the_top_Å": "H 1.64, H 1.83, H 2.12, H 2.22, N 2.48, Si 2.56", "next_site_eV": 0.53, "neighbours_there_Å": "H 1.63, H 1.71, H 1.83, Si 2.30, N 2.33, Si 2.49, N 2.76", "guest_moves_Å": 3.4, "film's_largest_move_Å": 2.0, "lesser_sites_passed": 5}, {"top_eV": 2.03, "neighbours_at_the_top_Å": "H 1.64, H 1.66, H 1.90, Si 2.24, Si 2.33, N 2.45, N 2.68", "next_site_eV": 1.94, "neighbours_there_Å": "H 1.62, H 1.62, H 1.82, N 2.23, Si 2.25, Si 2.35, N 2.59", "guest_moves_Å": 1.7, "film's_largest_move_Å": 2.8, "lesser_sites_passed": 1}], "film's_bonds_changed_at_the_end": {"broken": {"Si–H": 3}, "made": {"Si–H": 2, "Si–N": 1}}, "lasting_change_in_the_film_eV": 1.73}}, "cell 4": {"search": "718 pulls (284 of them drawing together atoms of the film that had lost a bond) and 16 bands met 479 sites and 16 converged saddles, in 37,584 force calls, of which the last 14,981 gained little or nothing.", "r²SCAN": {"lowest_site": {"film's_bonds_changed": {"broken": {"Si–H": 1, "Si–N": 2}, "made": {"Si–N": 1}}, "neighbours_Å": "H 1.67, N 2.02, N 2.26, N 2.28, Si 2.30, N 2.34, Si 2.52", "guest's_Bader_charge_e": 0.8, "cell's_moment_μB": 1.0, "guest's_Hirshfeld_moment_μB": 0.57, "highest_filled_level": {"over_the_film's_valence_edge_eV": 1.37, "share_on_the_guest": 0.39}, "lowest_empty_level": {"over_the_film's_valence_edge_eV": 2.67, "share_on_the_guest": 0.39}, "film's_strain_energy_eV": 8.43, "atoms_within_3.6_Å_of_the_guest_xyz": "H -0.61 -0.78 -1.34; N 1.35 1.50 -0.09; N 0.36 0.73 2.11; N 0.63 -1.85 1.17; Si -1.13 1.74 -1.00; N -1.75 -1.22 0.97; Si 1.77 -0.85 -1.59; H -2.53 -1.20 0.31; H 1.55 -2.22 0.94; Si 0.73 -0.90 2.63; Si -0.85 -2.70 0.81; Si 1.76 1.98 1.58; Si 1.37 2.67 -1.35; N -0.28 3.25 -1.08; N 3.29 -0.08 -1.20; N -1.06 -3.26 -0.83; H -2.48 1.95 -1.62; N 1.94 -2.72 -1.30"}, "highest_top": {"distance_from_the_lowest_site_Å": 5.5, "film's_bonds_changed_since_then": {"broken": {"Si–H": 1, "Si–N": 4}, "made": {"Si–H": 1, "Si–N": 5}}, "neighbours_Å": "H 1.66, N 2.06, N 2.21, N 2.25, Si 2.32, N 2.48", "guest's_Bader_charge_e": 0.71, "cell's_moment_μB": 1.0, "guest's_Hirshfeld_moment_μB": 0.75, "highest_filled_level": {"over_the_film's_valence_edge_eV": 2.37, "share_on_the_guest": 0.51}, "lowest_empty_level": {"over_the_film's_valence_edge_eV": 3.45, "share_on_the_guest": 0.37}, "film's_strain_energy_eV": 8.21, "atoms_within_3.6_Å_of_the_guest_xyz": "H 0.28 1.31 -0.98; N 1.08 -0.73 1.60; N 2.06 -0.27 -0.78; N -1.25 1.33 1.31; Si 0.17 0.62 2.22; N -1.82 -1.37 1.00; H -1.03 -1.94 -1.46; Si 2.57 -0.84 0.85; Si -2.28 0.03 1.93; Si 2.29 1.48 -1.25; Si -1.31 -2.84 0.55; Si 2.05 -1.50 -2.04; N -0.99 -2.91 -1.15; Si -1.56 2.85 0.60; H 1.63 2.75 -0.88; H -0.39 1.13 -3.21; N -0.91 -0.14 3.30; N -2.10 2.56 -1.07; N 0.76 -1.53 -3.11"}, "hops": [{"top_eV": 5.27, "top_is": "the highest point of a pull or a band, as no saddle converged", "neighbours_at_the_top_Å": "H 1.68, N 2.21, Si 2.27, N 2.33, N 2.38, H 2.40, N 2.53", "next_site_eV": 2.46, "neighbours_there_Å": "H 1.65, H 1.70, H 1.70, N 2.25, Si 2.38, Si 2.55, N 2.73", "guest_moves_Å": 3.8, "film's_largest_move_Å": 4.2, "lesser_sites_passed": 3}, {"top_eV": 5.63, "top_is": "the highest point of a pull or a band, as no saddle converged", "neighbours_at_the_top_Å": "H 1.67, H 1.68, Si 2.16, N 2.26, Si 2.31, Si 2.31, N 2.33", "next_site_eV": 2.87, "neighbours_there_Å": "H 1.67, H 1.71, N 2.11, N 2.19, Si 2.31, N 2.47, Si 2.50", "guest_moves_Å": 1.7, "film's_largest_move_Å": 2.0, "lesser_sites_passed": 2}, {"top_eV": 5.11, "top_is": "the highest point of a pull or a band, as no saddle converged", "neighbours_at_the_top_Å": "H 1.81, N 1.92, N 2.13, Si 2.32, Si 2.35, Si 2.55", "next_site_eV": 1.45, "neighbours_there_Å": "H 1.69, N 1.99, N 2.10, N 2.15, Si 2.32, Si 2.33", "guest_moves_Å": 2.2, "film's_largest_move_Å": 1.9, "lesser_sites_passed": 3}, {"top_eV": 5.42, "top_is": "the highest point of a pull or a band, as no saddle converged", "neighbours_at_the_top_Å": "H 1.66, N 1.93, N 2.07, N 2.10, Si 2.53, Si 2.55", "next_site_eV": 1.09, "neighbours_there_Å": "H 1.72, N 1.99, N 2.09, N 2.09, Si 2.33, Si 2.49", "guest_moves_Å": 0.1, "film's_largest_move_Å": 3.1, "lesser_sites_passed": 1}, {"neighbours_at_the_top_Å": "H 1.66, N 2.06, N 2.21, N 2.25, Si 2.32, N 2.48", "next_site_eV": 2.35, "neighbours_there_Å": "H 1.64, N 2.10, N 2.11, N 2.15, Si 2.29, N 2.42", "guest_moves_Å": 6.1, "film's_largest_move_Å": 4.5, "lesser_sites_passed": 9}, {"top_eV": 5.72, "top_is": "the highest point of a pull or a band, as no saddle converged", "neighbours_at_the_top_Å": "H 1.64, N 1.85, N 2.31, N 2.34, N 2.52", "next_site_eV": 3.72, "neighbours_there_Å": "H 1.63, N 2.02, N 2.16, N 2.19, N 2.24, Si 2.29, N 2.46, Si 2.51", "guest_moves_Å": 2.7, "film's_largest_move_Å": 5.2}], "film's_bonds_changed_at_the_end": {"broken": {"Si–N": 6, "Si–H": 1}, "made": {"Si–H": 1, "Si–Si": 1, "Si–N": 5}}, "lasting_change_in_the_film_eV": -0.8}}}, "doubts": ["Some of these results are doubtful; see the notes after them."], "notes_on_the_results": {"doubts": ["At the highest top in cell 2, in r²SCAN, r²SCAN+rVV10, PBEsol, HSE06 and DD-PBE0, much of the spin lies in the film, away from the guest.", "The highest top in cell 2 is the highest point of a pull or a band, as no saddle converged, so it's rough.", "In cell 2 the guest leaves the film damaged, so a lower way probably exists, which may be a collective one.", "In cell 3 the guest leaves the film damaged, so a lower way probably exists, which may be a collective one.", "In cell 4 the guest leaves the film damaged, so a lower way probably exists, which may be a collective one."]}, "run_times": ["further relaxations at one charge, in r²SCAN at the searches' cutoff, in our DFT code, 4 runs (133 atoms): 134 to 178 s each on one H100.", "a stretch of the search for hops, in r²SCAN at the searches' cutoff, in our DFT code, 12 runs (133 atoms): 420 to 4,238 s each on one H100.", "searches for saddles and their ends with a learned potential, and not DFT, 8 runs (133 atoms): 573 to 1,094 s each on one shared H100.", "saddles from proposed paths, in r²SCAN at the searches' cutoff, in our DFT code, 3 runs (133 atoms): 513 to 740 s each on one H100.", "bands that could complete a lower chain, in r²SCAN at the searches' cutoff, in our DFT code, 4 runs (133 atoms): 73 to 163 s each on one H100.", "single points in r²SCAN, with the search for lower states, in our DFT code, 15 runs (132 to 133 atoms): 45 to 999 s each on 8 vCPUs (AMD EPYC 9755).", "single points in r²SCAN, then r²SCAN+rVV10, then PBEsol, with the search for lower states, in our DFT code, 9 runs (133 atoms): 156 to 539 s each on 8 vCPUs (AMD EPYC 9755).", "single points in HSE06, then DD-PBE0, with the search for lower states, in our DFT code, 9 runs (133 atoms): 27 to 49 s each on one H100.", "relaxations of the film with the guest taken out, in r²SCAN at the searches' cutoff, in our DFT code, 4 runs (132 atoms): 247 to 392 s each on 4 vCPUs (AMD EPYC 9755)."]}